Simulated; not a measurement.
{"formula": "Mg2CuAu4In", "space_group": "R-3m", "property": "plasma frequency and Fermi velocity", "method": {"name": "r²SCAN", "program": "The DFT code and BoltzTraP2 26.3.1", "known_error": "In our tests on 28 metals, its plasma frequencies missed the measured ones by 13% in the median and were mostly too high, most of all in the magnets Fe and FeSn, at 1.7 and 2.6 times the measured."}, "notes": ["BoltzTraP2 interpolated the bands from 396 irreducible k-points. The sums over the Fermi surface are at 300 K, without spin–orbit coupling. The plasma frequency is Drude's, unscreened. All electrons are taken to have one mean free path λ, which isn't calculated. Correlations that make electrons heavier are left out."], "structure": {"cell": {"a": 4.58, "c": 22.745}, "sites": [["Mg", "6c", 0, 0, 0.2523], ["Cu", "3a", 0, 0, 0], ["Au", "6c", 0, 0, 0.118], ["Au", "6c", 0, 0, 0.3707], ["In", "3b", 0, 0, 0.5]], "relaxed_in": "r²SCAN", "starting_structure": "a calculated one from the Alexandria database"}, "values": {"plasma_frequency_eV": 7.62, "rms_fermi_velocity_1e5_m_per_s": 12.5, "resistivity_times_mean_free_path_1e-16_ohm_m2": 10.9, "lowest_plasma_frequency_eV": 7.39, "highest_plasma_frequency_eV": 7.73, "resistivity_times_mean_free_path_along_best_axis_1e-16_ohm_m2": 10.5, "resistivity_times_mean_free_path_along_worst_axis_1e-16_ohm_m2": 11.9}, "ground_state": {"method": "r²SCAN", "program": "dft", "energy_above_hull_meV_per_atom": 32, "magnetic_order": "none"}, "notes_on_the_results": {"notes": ["The plasma frequency is 7.73 eV in the ab plane and 7.39 along c, with a root mean square of 7.62. On their own k-mesh, these sums have 0.25 states per eV and atom at the Fermi level.", "The resistivity times λ is 10.5 × 10⁻¹⁶ Ω m² in the ab plane and 11.9 along c, with a harmonic mean of 10.9."]}, "run_times": {"this_property": ["r²SCAN single point with band energies, 2 runs (8 atoms, 392 k-points): 14 s (bands at 58 k-points) and 21 s (bands at 144 k-points) on 4 vCPUs (AMD EPYC).", "r²SCAN single point with band energies, 3 runs (8 atoms, 392 k-points): from 10 s to 15 s (both of those: bands at 320 k-points) on 16 vCPUs (AMD EPYC), summing to 39 s.", "BoltzTraP2, band interpolation and Boltzmann transport, 3 runs (8 atoms, 5 bands): from 10 s (396 irreducible k-points) to 12 s (58 irreducible k-points) on 4 vCPUs (AMD EPYC), summing to 33 s.", "Together these used 15 vCPU-minutes."]}}